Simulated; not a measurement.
{"formula": "CsYZnSe3", "space_group": "Cmcm", "property": "relaxed structure and ground state", "method": {"name": "vdW-DF-cx", "program": "VASP 6.6.1", "in_general": "The crystal is relaxed with density functional theory in VASP, a plane-wave PAW code, using vdW-DF-cx, a nonlocal van der Waals functional, with spin. DFT starts from a learned potential's guess (PET-MAD or PET-OMat) where that lies near the starting structure, and from the starting structure too where the guess goes far. A few collinear magnetic orders are tried wherever a moment survives, and the relaxation keeps the starting symmetry unless such an order lowers it. All this is at 0 K, for perfectly ordered crystals, without zero-point energy, spin–orbit coupling or a Hubbard U. VASP gives the energies, forces and stresses, and our own optimiser moves the atoms and the cell, with the stress corrected for the finite cutoff."}, "values": {"volume_Å3_per_atom": 29.21, "density_g_per_cm3": 4.97, "formation_energy_eV_per_atom": -1.46, "band_gap_eV": 2.1, "least_direct_gap_eV": 2.1, "magnetic_order": "none"}, "structure": {"cell": {"a": 4.111, "b": 15.732, "c": 10.839}, "sites": [["Cs", "4c", 0, 0.2574, 0.25], ["Y", "4a", 0, 0, 0], ["Zn", "4c", 0, 0.5398, 0.25], ["Se", "4c", 0, 0.9436, 0.25], ["Se", "8f", 0, 0.3799, 0.5574]], "relaxed_in": "vdW-DF-cx", "starting_structure": "a measured one from the Crystallography Open Database", "before_relaxation": {"space_group": "Cmcm", "cell": {"a": 4.141, "b": 15.814, "c": 10.928}, "sites": [["Cs", "4c", 0, 0.259, 0.25], ["Y", "4a", 0, 0, 0], ["Zn", "4c", 0, 0.5406, 0.25], ["Se", "4c", 0, 0.9456, 0.25], ["Se", "8f", 0, 0.3813, 0.5578]]}}, "measured": ["Measured at 153 K: a = 4.141 Å, b = 15.814 Å and c = 10.928 Å (Mitchell et al., Inorganic Chemistry, 2002; COD 4317677). The relaxed volume is 2.0% smaller. In the measured cell, the relaxed fractional coordinates put every atom within 0.04 Å of its measured place."], "notes_on_the_results": {"notes": ["Relaxed CsYZnSe₃: space group Cmcm, 12 atoms in the primitive cell, 29.21 Å³ per atom, 4.97 g/cm³", "Neighbours: Cs has 8 Se (2 at 3.58, 4 at 3.64 and 2 at 3.85 Å). Y has 6 Se (2 at 2.85 and 4 at 2.86 Å) [YSe₆ octahedron]. Zn has 4 Se (2 at 2.44 and 2 at 2.55 Å) [ZnSe₄ tetrahedron, angles 107 to 118°]. Se1 has 2 Zn at 2.55 Å (107° apart), 2 Y at 2.85 Å and 2 Cs at 3.58 Å. Se2 has 1 Zn at 2.44 Å, 2 Y at 2.86 Å and 3 Cs (2 at 3.64 and 1 at 3.85 Å). The shortest Y–Zn distance is 3.46 Å and Cs–Zn 3.99 Å.", "Formation energy: −1.460 eV per atom, from bcc Cs (space group Im-3m), hcp Y (space group P6_3/mmc), hcp Zn (space group P6_3/mmc) and trigonal Se (space group P3_121).", "Magnetism: no moments survive from a start with parallel spins.", "Band gap (vdW-DF-cx): 2.10 eV, direct, at Γ."]}, "run_times": {"this_calculation": ["VASP, vdW-DF-cx single point, 2 runs (12 atoms): 85 s (81 k-points) and 96 s (20 k-points, spin-polarised, light settings) on 16 vCPUs.", "The learned potential PET-OMat, finite-difference Hessian to precondition DFT's relaxation (12 atoms): 13 s on 4 vCPUs (AMD EPYC).", "VASP, vdW-DF-cx relaxation (12 atoms, 20 k-points, 4 steps): 2.9 min on 16 vCPUs (AMD EPYC).", "VASP, vdW-DF-cx single point with band energies (12 atoms, 48 k-points, bands at 60 k-points): 3.0 min on 16 vCPUs (AMD EPYC).", "Together these used 2.4 vCPU-hours."]}}